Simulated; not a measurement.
{"material": "amorphous C₅₈Si₃₂B₁₀ at 2.629 g/cm³", "nominal_atomic_percent": {"B": 10.0, "C": 58.0, "Si": 32.0}, "how_its_cells_were_made": "Learned potentials (NEPs) cooled 6 melts of about 100 atoms (starting temperature 3800 to 4200 K) at 8.4 to 140 K/ps, at the stated density. Of several coolings of each, the amorphous one of lowest energy was annealed by the learned potential PET-MAD. The amorphous ones were 3 from NEP89 and 2 from the NEP fitted to PBEsol. VASP, in r²SCAN+rVV10 without spin, then relaxed each glass's atoms at 0 K. Springs hindered gas molecules from forming while it was hot. The density is an input. So fast a quench leaves far more dangling bonds than a real film has, and the composition may really crystallise or unmix.", "remarks": ["Some of these results are doubtful; see the notes after them."], "cell": "Number 5 of 5. One cell's values scatter about the glass's.", "atoms_in_the_cell": {"B": 10, "C": 58, "Si": 32}, "structure": {"method": "A learned potential's quench, last relaxed in r²SCAN+rVV10 by our DFT code.", "cubic_cell_side_angstrom": 10.247, "positions_angstrom": {"B": [[8.33, 2.27, 2.83], [0.97, 1.53, 8.27], [10.21, 4.02, 2.0], [3.39, 3.19, 7.98], [8.11, 2.84, 7.5], [1.85, 9.6, 1.02], [3.76, 7.45, 1.21], [4.44, 0.19, 2.1], [0.48, 6.22, 9.02], [6.27, 9.04, 7.87]], "C": [[4.69, 0.65, 7.26], [5.02, 3.11, 7.86], [3.75, 2.79, 0.93], [8.28, 8.19, 2.95], [6.81, 4.3, 3.94], [9.8, 4.46, 5.39], [1.1, 2.86, 2.96], [5.69, 8.21, 4.52], [0.71, 3.63, 6.09], [3.47, 1.49, 0.79], [0.36, 4.71, 9.51], [0.62, 7.37, 10.1], [0.36, 6.22, 7.47], [5.19, 1.88, 7.53], [2.96, 4.68, 7.79], [3.63, 2.33, 4.6], [1.81, 9.16, 8.66], [2.59, 7.12, 2.25], [2.97, 9.41, 4.76], [7.08, 1.65, 9.7], [3.27, 7.87, 10.0], [7.0, 5.67, 3.51], [3.13, 9.64, 8.52], [5.62, 4.06, 4.82], [9.68, 9.5, 7.25], [8.51, 2.38, 5.97], [0.89, 9.69, 2.29], [5.43, 5.2, 5.87], [8.76, 3.47, 4.97], [7.95, 4.44, 7.83], [4.09, 8.9, 9.28], [5.62, 8.86, 9.28], [6.82, 2.78, 0.28], [9.5, 9.89, 5.72], [8.0, 6.45, 0.35], [5.84, 10.01, 1.8], [0.49, 0.63, 5.25], [2.52, 1.84, 8.04], [3.13, 0.27, 1.04], [8.1, 3.5, 0.56], [7.8, 3.28, 3.89], [2.42, 5.11, 4.58], [3.28, 0.62, 7.68], [5.33, 7.19, 1.49], [8.83, 3.25, 1.68], [8.13, 7.11, 6.01], [0.95, 4.5, 0.66], [7.97, 1.69, 8.57], [0.98, 9.14, 7.42], [10.05, 5.59, 2.63], [8.84, 0.89, 3.19], [4.69, 3.1, 4.72], [8.63, 9.64, 0.16], [0.68, 7.5, 4.75], [1.74, 8.43, 9.95], [5.34, 9.68, 6.76], [5.41, 5.96, 8.87], [3.24, 7.18, 6.73]], "Si": [[0.56, 5.7, 4.29], [6.7, 10.13, 0.16], [4.09, 0.55, 4.06], [9.0, 7.85, 9.85], [6.06, 10.03, 5.06], [4.22, 8.44, 5.74], [8.4, 6.39, 2.32], [6.54, 6.67, 5.09], [6.24, 8.45, 2.71], [1.35, 7.46, 6.55], [9.01, 5.6, 6.7], [1.94, 10.15, 6.08], [5.37, 3.6, 0.9], [9.16, 9.62, 2.04], [1.14, 4.55, 7.7], [3.51, 5.47, 6.08], [9.37, 0.48, 8.8], [1.04, 6.29, 1.37], [2.26, 3.66, 1.67], [1.97, 3.33, 4.56], [8.17, 0.74, 4.99], [1.83, 8.42, 3.5], [9.17, 8.18, 4.76], [3.69, 6.37, 8.48], [3.22, 5.47, 2.97], [8.2, 8.26, 7.6], [8.63, 4.8, 9.61], [0.08, 1.99, 6.48], [0.49, 1.09, 3.34], [5.44, 5.53, 2.34], [6.2, 7.03, 10.09], [6.05, 4.75, 7.69]]}}, "density": {"method": "It's an input.", "g_per_cm3": 2.63}, "pressure": {"method": "The static pressure at that density, in r²SCAN+rVV10 by our DFT code.", "known_error": "It was within 1.5 GPa of VASP's in 19 films. It depends on the quench, and isn't a prediction of a deposited film's stress.", "gpa": -6.7}, "thermal_conductivity": {"method": "Calculated by the harmonic theory of Allen and Feldman, in r²SCAN+rVV10 without spin, by our plane-wave PAW DFT code. That relaxed the cell's atoms again at its volume, to 0.003 eV/Å, and found its force constants by perturbation theory, at 500 eV and the k-point (¼, ¼, ¼). They were interpolated to 4×4×4 wavevectors. The long-ranged forces of the Born charges are left out in this cell, where the filled and empty levels at that k-point, which may be a defect's, lie within 0.5 eV, and the levels there are smeared by 0.05 eV. A mode's diffusivity sums its couplings to the others by the heat flux, and we gave that sum's delta function a Gaussian's standard deviation of 1.9 meV, which is four spacings of the lower half of the modes. The modes have Bose–Einstein statistics, and the structure is frozen at every temperature. Anharmonicity, the long free paths of sound waves, any electrons' heat and a film's interfaces are left out.", "known_error": "It failed its check, and can read far too low. For 17 films of silicon nitride, silicon and carbon at room temperature, it gave a median 0.7 of the measured value, and 0.4 to 1.0 for eight in ten. It told them apart no better than one constant does. Hydrogenated silicon came out at a third of the measured value, and a bulk diamond-like carbon at under a tenth. Three carbon films read 0.8 to 1.5 at room temperature, and 0.4 to 0.9 at 100 K.", "cautions": ["Some of these results are doubtful; see the notes after them."], "at_300_k_w_per_m_k": 1.31, "along_x_y_and_z_at_300_k_w_per_m_k": [1.38, 1.32, 1.23], "by_temperature_w_per_m_k": {"100 K": 0.517, "150 K": 0.828, "200 K": 1.05, "250 K": 1.2, "300 K": 1.31, "400 K": 1.44, "500 K": 1.51, "600 K": 1.56}, "notes_on_the_results": {"cautions": ["In this cell, halving or doubling the Gaussian changes the value at 300 K by 12%.", "In this cell, halving or doubling the Gaussian changes the value at 100 K by 26%."]}}, "notes_on_the_results": {"remarks": ["1 of the 6 melts ended with crystallites or stacked layers, and is left out."]}, "run_times": ["r²SCAN+rVV10 relaxation, perturbation theory and Allen–Feldman sums in our DFT code (100 atoms): 416 s on 16 vCPUs (AMD EPYC)."]}